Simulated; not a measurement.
{"formula": "K2NiO2", "space_group": "I4/mmm", "property": "orbital make-up of the electronic states", "method": {"name": "r²SCAN+U (U = 2.4 eV on Ni), with Löwdin's projections of the states", "program": "our DFT code", "known_error": "In our tests on eleven compounds of Cr to Ni, VASP's U, which acts on other orbitals than our DFT code's, gave the d states 1 to 9 points more of the valence edge, in one made the lowest empty state another band's, and moved the d states' centre up by up to 0.4 eV and the anion's p down by up to 0.6 in the five where those were compared, while another choice of orbitals often changes a share by 10 to 60% of itself."}, "notes": ["Our DFT code projects the states on free atoms' orbitals, made orthogonal by Löwdin's method, and our own script averages over energy, so counts and shares are approximate.", "A shell's centre is the mean energy of the middle 80% of its filled states, over all its element's atoms, and its marks are the means around their 10% and 90% points. Its count includes its share of the bonds, so a formally empty shell has one too.", "What a shell has below the lowest energy that is counted, as in the 2s bands of N, O and F, is left out, so its count can be short.", "Energies are from the valence-band top, and states are counted down to −12 eV, or −17 for K 3p. A shell may have gaps between its marks, so its centre is a mean and needn't be a level. Weight in a distant band can pull a mark far out, and the centre too.", "The U lowers the filled states of the shell that it acts on and raises the empty ones, so these figures depend on its size.", "The shares of the highest filled and the lowest empty state are means over any states that are degenerate with them. Those within 0.3 eV can differ, since a flatter band nearby can outweigh that state.", "The rest of the states lies in shells that aren't named, such as most elements' outer s, or in no orbital, as between the atoms. Most metals' empty p shells aren't projected on, so their neighbours' counts and shares take in part of that weight.", "The remaining notes are on the crystal's structure and ground state.", "In our tests on oxides, the gap in r²SCAN with a U missed measured ones by 0.5 eV on average, and was about as often too wide as too narrow.", "r²SCAN+U can choose the wrong magnetic order, or give one to a crystal that really has none."], "caution": "The crystal's structure or ground state is in some doubt; see the notes after the results.", "structure": {"cell": {"a": 3.913, "c": 12.846}, "sites": [["K", "4e", 0, 0, 0.3431], ["Ni", "2a", 0, 0, 0], ["O", "4e", 0, 0, 0.1321]], "relaxed_in": "r²SCAN+U (U = 2.4 eV on Ni)", "starting_structure": "a measured one from the Crystallography Open Database"}, "values": {"filled_shells": {"K 3p": {"electrons_per_atom": 6.0, "centre_eV": -12.06, "lower_mark_eV": -12.3, "upper_mark_eV": -11.9}, "Ni 3d": {"electrons_per_atom": 8.2, "centre_eV": -2.51, "lower_mark_eV": -4.8, "upper_mark_eV": -0.7}, "O 2p": {"electrons_per_atom": 5.1, "centre_eV": -1.41, "lower_mark_eV": -3.6, "upper_mark_eV": -0.3}}, "shares_within_0.3_eV_of_the_valence_band_top_percent": {"O 2p": 68, "Ni 3d": 23, "the rest": 9}, "shares_within_0.3_eV_of_the_conduction_band_bottom_percent": {"Ni 3d": 67, "O 2p": 30, "the rest": 3}, "shares_of_the_highest_filled_state_percent": {"Ni 3d": 41, "O 2p": 32, "the rest": 26}, "shares_of_the_lowest_empty_state_percent": {"Ni 3d": 69, "O 2p": 26, "the rest": 5}}, "ground_state": {"method": "r²SCAN+U", "program": "our DFT code", "energy_above_hull_meV_per_atom": 0, "magnetic_order": "antiferromagnetic"}, "notes_on_the_results": {"notes": ["The highest energy at which K 3p holds most of the states is −11.86 eV, and the next band begins 7.00 eV above that.", "The remaining notes are on the crystal's structure and ground state.", "The lowest calculated mixture of competing phases rests on the fitted energy of Ni, with which that metal's compounds are usually off by 0.1 eV for each of its atoms, and seldom by over 0.3. Alloys and other metal-rich compounds of Ni are left out in r²SCAN+U, and one of them might lower the mixture."]}, "run_times": {"this_property": ["Our DFT code, r²SCAN+U single point with density of states (10 atoms, 5×5×5 k-mesh, 1,210-point k-mesh for the density of states, spin-polarised): 36 s on 16 vCPUs (AMD EPYC)."]}}